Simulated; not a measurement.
{"formula": "Na2CuRhF8", "space_group": "C2/m", "property": "magnetic ordering temperature, exchange couplings and magnons", "method": {"name": "r²SCAN+U (U = 3 eV on Cu) fit to collinear orders' energies, with a classical Monte Carlo", "program": "The DFT code and UppASD 6.0.2", "known_error": "Our tests had too few crystals with such spins to give its error."}, "notes": ["These values belong to the calculated collinear order, which may well not be the real one, and another order would have others.", "The couplings are from the energies of collinear orders, with the relaxed crystal held. 15 runs were made, in cells of up to 24 atoms. The k-meshes have 54 to 108 points.", "The Curie–Weiss temperature is much rougher than an ordering temperature, and can have the wrong sign where couplings compete.", "With the same couplings, quantum spins S would have mean-field and Curie–Weiss temperatures (S + 1)/S times as large as these classical ones.", "With a U the couplings and magnons may still be too strong. Classical spins order too low, which can hide that in the temperature.", "The remaining notes are on the crystal's structure and ground state.", "r²SCAN+U can choose the wrong magnetic order, or give one to a crystal that really has none.", "Where Cu is beyond divalent, the gap and the moments can be false: r²SCAN with a U gave both to LaCuO₃, whose films are paramagnetic metals (Wang et al., arXiv:2504.07369, 2025)."], "caution": "Some of these results are doubtful; see the notes after them.", "structure": {"cell": {"a": 7.147, "b": 6.728, "c": 6.588, "beta": 92.45}, "sites": [["Na", "4i", 0.4865, 0, 0.2392], ["Cu", "2a", 0, 0, 0], ["Rh", "2c", 0, 0, 0.5], ["F", "4g", 0, 0.2715, 0], ["F", "4h", 0, 0.2814, 0.5], ["F", "4i", 0.1646, 0, 0.2684], ["F", "4i", 0.1909, 0, 0.7095]], "relaxed_in": "r²SCAN+U (U = 3 eV on Cu)", "starting_structure": "a calculated one from the Alexandria database"}, "values": {"curie_temperature_K": null}, "ground_state": {"method": "r²SCAN+U", "program": "dft", "energy_above_hull_meV_per_atom": 24, "magnetic_order": "ferromagnetic", "kind_of_order_is_decided_in_this_method": false}, "notes_on_the_results": {"notes": ["Without a U, this fit gave KCuF₃ five times its measured temperature, so with spins on Cu none of the figures below is given as a value.", "They are fitted to E = −Σ J e·e over pairs of unit vectors, so a positive J favours parallel spins. There are 7 couplings, out to 6.7 Å, which take in those of longer bonds. The fit has no separate term for 2 bonds within that reach, the shortest at 6.00 Å, so their couplings are either missing or taken in by others. The fit misses the energies by 0.01 meV per spin, where those energies span 2.5 meV per spin. The spins are Cu 1.0 and Rh 1.0 μB, by the orders' net moments. One of the orders lies 0.14 meV per spin below the calculated order.", "The chief couplings in meV, each with the first atom's number of such neighbours: Cu–Rh +1.08 (2 at 3.29 Å), −0.02 (4 at 5.82 Å); Cu–Cu −0.02 (4 at 4.91 Å), +0.19 (2 at 6.59 Å), −0.18 (2 at 6.73 Å); Rh–Rh +0.11 (4 at 4.91 Å), −0.03 (2 at 6.59 Å).", "All of one atom's couplings add up to: Cu +2.03, Rh +2.45 meV.", "Cooled in UppASD, the model ends in a spiral or canted state, 0.13 meV per spin below this order. That gain is 10.5% of the cooled state's energy. In that state the Rh–Rh pairs at 4.91 Å that are parallel in this order have a mean cosine of +0.10, and the Cu–Cu pairs at 6.73 Å that are parallel in this order have a mean cosine of −0.98.", "In a classical Monte Carlo (UppASD) the cooled state orders at 2.8 K, against 9.8 K in mean field. That state isn't the collinear order that was calculated. In one direction its order has next to no stiffness, since its layers or chains are hardly coupled or since couplings cancel, and a lone layer or chain of such spins never quite orders. So the Monte Carlo's figure is only an estimate: the temperature at which the order spreads across the finite sample that was simulated, or across one of its layers. Whether and where the real crystal orders would depend on its anisotropy and on quantum fluctuations, which are left out. The Curie–Weiss temperature is +8.7 K for these classical spins.", "The remaining notes are on the crystal's structure and ground state.", "The crystal's relaxation began in space group P-1 with 12 atoms in the primitive cell, and ended within 0.03 Å of the higher symmetry of space group C2/m.", "The magnetic order is undecided, since the lowest states are too close to rank with confidence.", "The crystal has moments on Rh, which has no U, and in our tests on such compounds the gap in r²SCAN+U was typically a third of HSE06's.", "The ground state leaves out spin–orbit coupling, which is strong on Rh, and can change or remove the moments, and with them the order and any gap."]}, "run_times": {"this_property": ["r²SCAN+U single point, 15 runs (spin-polarised): from 11 s (24 atoms, 54 k-points) to 39 s (24 atoms, 64 k-points) on 16 vCPUs, summing to 6.5 min.", "UppASD, classical Heisenberg Monte Carlo temperature scan with the model's ground state (2 spins and 13 couplings per cell, supercells of some thousands of spins): 44 s on 16 vCPUs (Intel Xeon).", "Together these used 1.9 vCPU-hours."]}}